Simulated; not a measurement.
{"formula": "AgInO2", "space_group": "R-3m", "property": "relaxed structure and ground state", "method": {"name": "r²SCAN+D4", "program": "dft", "in_general": "The crystal is relaxed with density functional theory in a plane-wave PAW code, using r²SCAN+D4, with spin. That is r²SCAN, a meta-GGA functional, with the D4 correction for dispersion forces. DFT starts from a learned potential's guess (PET-MAD or PET-OMat) where that lies near the starting structure, and from the starting structure too where the guess goes far. A few collinear magnetic orders are tried wherever a moment survives, and the relaxation keeps the starting symmetry unless such an order lowers it. All this is at 0 K, for perfectly ordered crystals, without zero-point energy, spin–orbit coupling or a Hubbard U. D4 adds an attraction between pairs of atoms, whose strength goes by their elements, their numbers of neighbours and their estimated charges, and a term for triples. For many elements the pairs' strength can change abruptly with the number of neighbours, which put steps of up to 40 meV per atom in the energies of their measured crystals as we scaled the cells. Such steps turned up with Be, Na, Mg, K, Ca, Cr, Mn, Fe, Co, Ni, Rb, Sr, Tc, Ru, Pd, In, Sn, Cs, Ba, Eu, Re, Os, Tl and Pb, though seldom with some of them. Smaller ones, of up to about 7 meV per atom, also turned up with some of the other elements, most often Mo and W."}, "notes": ["The dispersion term of r²SCAN+D4 can change abruptly with an atom's number of neighbours. As we scaled measured crystals' cells, this put steps of up to 8 meV per atom in the energies of some with In. We didn't check this crystal or its elements' references for such a step. One could make its cell and energy wrong."], "structure": {"cell": {"a": 3.271, "c": 18.923}, "sites": [["Ag", "3a", 0, 0, 0], ["In", "3b", 0, 0, 0.5], ["O", "6c", 0, 0, 0.1098]], "relaxed_in": "r²SCAN+D4", "starting_structure": "a measured one from the Crystallography Open Database", "before_relaxation": {"space_group": "R-3m", "cell": {"a": 3.277, "c": 18.878}, "sites": [["Ag", "3a", 0, 0, 0], ["In", "3b", 0, 0, 0.5], ["O", "6c", 0, 0, 0.11]]}}, "values": {"volume_Å3_per_atom": 14.62, "density_g_per_cm3": 7.23, "formation_energy_eV_per_atom": -1.273, "band_gap_eV": 0.75, "least_direct_gap_eV": 1.53, "magnetic_order": "none"}, "measured": ["Measured at an unlisted temperature: a = 3.277 Å and c = 18.878 Å (Köhler and Jansen, Journal of Solid State Chemistry, 1987; COD 1509397). The relaxed volume is 0.1% smaller. In the measured cell, the relaxed fractional coordinates put every atom within 0.01 Å of its measured place."], "notes_on_the_results": {"notes": ["Relaxed AgInO₂: space group R-3m, 4 atoms in the primitive cell, 14.62 Å³ per atom, 7.23 g/cm³", "Neighbours: Ag has 2 O at 2.08 Å (180° apart). In has 6 O at 2.17 Å [InO₆ octahedron, angles 82 to 98°]. O has 1 Ag at 2.08 Å and 3 In at 2.17 Å. The shortest Ag–Ag distance is 3.27 Å, In–In 3.27 Å and Ag–In 3.68 Å.", "Formation energy: −1.273 eV per atom, from fcc Ag (space group Fm-3m), fcc In (space group Fm-3m, not its usual form) and O₂ molecules.", "Magnetism: no moments. No lower state came from starting with parallel or opposed spins.", "Band gap (r²SCAN+D4): 0.75 eV, indirect, from a point near k = (0.13, 0.44, 1) to Γ. The least direct gap is 1.53 eV, at Γ. Here k is in the reciprocal axes of the conventional cell."]}, "run_times": {"this_calculation": ["r²SCAN+D4 single point, 5 runs: from 3 s (4 atoms, 196 k-points, spin-polarised) to 5 s (8 atoms, 128 k-points, spin-polarised, light settings) on 4 vCPUs (AMD EPYC), summing to 18 s.", "r²SCAN+D4 relaxation (4 atoms, 432 k-points, 5 steps): 5 s on 4 vCPUs (AMD EPYC).", "r²SCAN+D4 single point with band energies, 2 runs (4 atoms, 400 k-points): 3 s (bands at 33 k-points) and 5 s (bands at 214 k-points) on 4 vCPUs (AMD EPYC).", "Together these used 2.1 vCPU-minutes."]}}